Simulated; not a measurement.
{"formula": "C11H11IN2O2", "space_group": "P-1", "property": "relaxed structure and formation energy", "method": {"name": "r²SCAN+rVV10", "program": "dft", "known_error": "On molecular and organic crystals with hydrogen in our tests, none with a Hubbard U, it put 14 formation energies 0.1 eV per atom below their measured enthalpies, and made volumes 5% too small, on average. Its competing phases and elements may have used any of our builds. Put on one zero, their energies agreed within 0.13 meV per atom in nine of ten, but about one magnetic run in fifty ended in another state."}, "notes": ["The values with spin–orbit coupling rest on a further run, with no atom moved. All the others leave it out.", "The hull is built from a list of measured and predicted phases of these elements, in the same method. Most of those were relaxed by a learned potential and then loosely by DFT, which in a few left the potential's cell as it was.", "The formation energy leaves out zero-point energy, which matters with so much hydrogen, and in our tests those of compounds rich in N–H bonds lay 0.06 to 0.19 eV per atom below their measured enthalpies.", "The cohesive energy is relative to free atoms, and not to free molecules.", "An organic compound can lie far above the hull and still keep, since its bonds change only over high barriers.", "The groups are judged by their atoms' distances, and leave out bonds to metals.", "A label such as C1 counts that element's sites, in the structure's order.", "The formation energy is relative to graphite, H₂ molecules, O₂ molecules, N₂ molecules and solid I₂.", "Our list of phases has no other structure of this formula, so none was compared.", "In a crystal of molecules, the gap in r²SCAN+rVV10 was typically 35 to 45% narrower than by G₀W₀ in our tests."], "structure": {"cell": {"a": 7.917, "b": 7.768, "c": 10.94, "alpha": 90, "beta": 77.79, "gamma": 57.87}, "sites": [["C", "2i", 0.1378, 0.0815, 0.1636], ["C", "2i", 0.1669, 0.9339, 0.2568], ["C", "2i", 0.2154, 0.7284, 0.219], ["C", "2i", 0.215, 0.4768, 0.0698], ["C", "2i", 0.2373, 0.6547, 0.0885], ["C", "2i", 0.2425, 0.323, 0.4714], ["C", "2i", 0.2557, 0.4901, 0.4992], ["C", "2i", 0.2651, 0.1882, 0.5588], ["C", "2i", 0.2927, 0.5209, 0.6138], ["C", "2i", 0.3023, 0.2191, 0.6732], ["C", "2i", 0.3173, 0.3845, 0.701], ["H", "2i", 0.0296, 0.0971, 0.11], ["H", "2i", 0.0832, 0.2287, 0.2151], ["H", "2i", 0.0999, 0.4816, 0.147], ["H", "2i", 0.2023, 0.7737, 0.4436], ["H", "2i", 0.1746, 0.4786, 0.9806], ["H", "2i", 0.2109, 0.3009, 0.3833], ["H", "2i", 0.2836, 0.027, 0.0948], ["H", "2i", 0.2511, 0.0612, 0.5372], ["H", "2i", 0.3028, 0.6513, 0.6351], ["H", "2i", 0.3476, 0.4096, 0.7892], ["H", "2i", 0.3621, 0.3335, 0.0658], ["O", "2i", 0.143, 0.9892, 0.3691], ["O", "2i", 0.2738, 0.7331, -0.0022], ["N", "2i", 0.2302, 0.6323, 0.4153], ["N", "2i", 0.2356, 0.5937, 0.299], ["I", "2i", 0.3251, 0.0158, 0.8045]], "relaxed_in": "r²SCAN+rVV10", "before_relaxation": {"source": "a measured one from the Crystallography Open Database", "space_group": "P-1", "cell": {"a": 7.935, "b": 7.968, "c": 11.156, "alpha": 88.76, "beta": 81.26, "gamma": 61.61}, "sites": [["C", "2i", 0.1273, 0.0846, 0.1646], ["C", "2i", 0.1646, 0.937, 0.2581], ["C", "2i", 0.2123, 0.7403, 0.2271], ["C", "2i", 0.2331, 0.4827, 0.0807], ["C", "2i", 0.2401, 0.6646, 0.1002], ["C", "2i", 0.2502, 0.3366, 0.4732], ["C", "2i", 0.2522, 0.5064, 0.5037], ["C", "2i", 0.2713, 0.2033, 0.5583], ["C", "2i", 0.2787, 0.5365, 0.621], ["C", "2i", 0.2985, 0.2345, 0.6752], ["C", "2i", 0.3014, 0.4005, 0.7064], ["H", "2i", 0.0382, 0.0806, 0.1142], ["H", "2i", 0.0693, 0.2117, 0.2056], ["H", "2i", 0.1201, 0.4875, 0.1336], ["H", "2i", 0.2028, 0.7597, 0.4473], ["H", "2i", 0.2228, 0.4673, 0.9957], ["H", "2i", 0.2343, 0.3141, 0.3934], ["H", "2i", 0.2501, 0.0574, 0.1132], ["H", "2i", 0.2673, 0.0903, 0.5378], ["H", "2i", 0.2813, 0.65, 0.6424], ["H", "2i", 0.3188, 0.4213, 0.7861], ["H", "2i", 0.3518, 0.3744, 0.1002], ["O", "2i", 0.1451, 0.986, 0.3655], ["O", "2i", 0.2666, 0.7499, 0.0124], ["N", "2i", 0.2257, 0.646, 0.4218], ["N", "2i", 0.2345, 0.6102, 0.3073], ["I", "2i", 0.3219, 0.0332, 0.8045]]}}, "values": {"formation_energy_eV_per_atom": -0.113, "energy_above_hull_meV_per_atom": 292, "cohesive_energy_eV_per_atom": 4.83, "band_gap_eV": 2.01, "gap_is_direct": false, "least_direct_gap_eV": 2.05, "density_g_per_cm3": 1.99, "volume_Å3_per_atom": 10.22, "magnetic_order": "none", "formation_energy_with_spin_orbit_eV_per_atom": -0.112, "band_gap_with_spin_orbit_eV": 1.99, "least_direct_gap_with_spin_orbit_eV": 2.03, "covalent_groups_of_non_metals_per_formula_unit": {"C11H11IN2O2": 1}, "dimensions_of_bonding": 0, "is_polar": false, "nearest_neighbours_Å": {"H–N": 1.03, "C–H": 1.08, "C–O": 1.23, "N–N": 1.29, "C–N": 1.33, "C–C": 1.38, "C–I": 2.1}, "neighbours": {"C1 and C4": "3 H at 1.09 Å and 1 C at 1.49 to 1.50 Å", "C2 and C5": "1 O at 1.23 to 1.24 Å and 2 C at 1.47 to 1.50 Å", "C3 and C7": "1 N at 1.33 to 1.39 Å and 2 C at 1.39 to 1.48 Å", "C6, C8, C9 and C11": "1 H at 1.08 to 1.09 Å and 2 C at 1.38 to 1.40 Å (C–C–C 119 to 120°)", "C10": "2 C at 1.39 Å (121° apart) and 1 I at 2.10 Å", "H1, H2, H3, H5, H6, H7, H8, H9, H10 and H11": "1 C at 1.08 to 1.09 Å", "H4": "1 N at 1.03 Å, facing 1 O at 1.74 Å (N–H···O 133°)", "O1 and O2": "1 C at 1.23 to 1.24 Å", "N1": "1 H at 1.03 Å, 1 N at 1.29 Å and 1 C at 1.39 Å (N–N–C 121°)", "N2": "1 N at 1.29 Å and 1 C at 1.33 Å (N–N–C 121°)", "I": "1 C at 2.10 Å"}, "lowest_mixture_of_other_formulas": [{"formula": "C", "share_of_atoms": 0.407}, {"formula": "NH3·H2O", "space_group": "Pbca", "share_of_atoms": 0.259, "formation_energy_eV_per_atom": -0.675}, {"formula": "NH4I", "space_group": "P4/nmm", "share_of_atoms": 0.222, "formation_energy_eV_per_atom": -0.499, "structure_is_from": "the Materials Project"}, {"formula": "H2O", "space_group": "R-3", "share_of_atoms": 0.111, "formation_energy_eV_per_atom": -1.067, "structure_is_from": "the Materials Project"}], "energy_above_that_mixture_meV_per_atom": 292}, "measured": ["Measured at 298 K: a = 7.935 Å, b = 7.968 Å, c = 11.156 Å, α = 88.76°, β = 81.26° and γ = 61.61° (Marten et al., CrystEngComm, 2008; COD 7201766). The relaxed volume is 9.9% smaller. In the measured cell, the relaxed fractional coordinates put every atom but H within 0.23 Å of its measured place, and every H within 0.48 Å. A measured place of H is often rough, above all where it was found with X-rays, which hardly see H and put it too near the atom that it is bonded to."], "notes_on_the_results": {"notes": ["DFT reaches this structure both by itself and after a learned potential has taken the relaxation's first steps. No distortion of lower symmetry was looked for, except any that an order of spins or orbitals brings, so the crystal may be unstable against one.", "Its volume ends 10% smaller than in the measured structure from which it began. The calculation leaves out thermal and zero-point expansion.", "The strongest bonds, judged by their lengths, form separate C₁₁H₁₁O₂N₂I groups, and the shortest contact between those is H–H at 2.13 Å. Between atoms other than H it is O–I at 3.17 Å.", "No moments survive from a start with parallel spins.", "The band gap is indirect, from the zone-boundary point k = (0.5, 0.5, 0.5) to the zone-boundary point k = (0, 0, 0.5). The least direct gap lies at a point near k = (0.07, 0.13, 0.33). Here k is in the reciprocal axes of the conventional cell."]}, "run_times": {"relaxation_and_ground_state": ["The learned potential PET-MAD, first guess at the structure, which DFT may not use (54 atoms): 35 s on 4 vCPUs (AMD EPYC).", "r²SCAN+rVV10 single point, 3 runs (54 atoms): from 7 s (12 k-points) to 13 s (18 k-points, spin-polarised) on 16 vCPUs (AMD EPYC), summing to 32 s.", "r²SCAN+rVV10 relaxation, 5 runs (54 atoms): from 6 s (12 k-points, 2 steps) to 38 s (18 k-points, 15 steps) on 16 vCPUs (AMD EPYC), summing to 1.7 min.", "r²SCAN+rVV10 single point with band energies, 2 runs (54 atoms, 18 k-points): 14 s (bands at 37 k-points) and 25 s (bands at 90 k-points) on 16 vCPUs (AMD EPYC).", "r²SCAN+rVV10+SOC single point with band energies (54 atoms, 12 k-points, bands at 14 k-points): 25 s on 16 vCPUs (AMD EPYC).", "Together these used 55 vCPU-minutes."]}}